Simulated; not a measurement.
{"property": "capture of carriers at a defect's level", "host": "monoclinic HfO₂", "formula": "HfO2", "space_group": "P2_1/c", "defect": "Lu on a site of Hf next to S on a site of O", "symbol": "Lu_Hf–S_O", "level": "(+1/0)", "lies_on": "site 2 of O's 2 kinds (3 Hf at a mean 2.08 Å in the crystal)", "method": "Every value is calculated by DFT, and not measured, in our plane-wave PAW DFT code. Each is under its method's name: the screened hybrid HSE06; DD-r²SCAN, which is r²SCAN with a share of 1/ε∞ = 0.22 of unscreened exact exchange; the middle-range hybrid HISS; or plain r²SCAN, whose gap is too narrow. The cell has 144 sites, on r²SCAN's lattice, with one mean-value k-point and smooth cutoffs centred on 510 eV (HSE06 and HISS) and 540 eV (DD-r²SCAN and r²SCAN). Each charge's start came from a search of many sites, shapes and spins in r²SCAN and HSE06, on an earlier build. HSE06 relaxed those starts. To find two states that a downhill path joins, one charge's structure is then given the other charge and relaxed. Each method relaxed both states at those spins, and followed each along the line through the minima, with closed shells kept unpolarised. Lower electronic states were searched for at both minima's structures, and not at the other points. The points take a looser SCF tolerance than the default, which moved a test's energy by under 0.2 meV. Where the carrier leaves its orbital on the defect, the difference of the two curves is extended as a straight line. Levels have Kumagai and Oba's correction (Phys. Rev. B 89, 195205), and count from that method's own band edges. The ions beyond the cell are added, as a second vibration that a point charge displaces, to the relaxation energies, Huang–Rhys factors, light, barriers and cross-sections. Cross-sections follow Alkauskas, Yan and Van de Walle (Phys. Rev. B 90, 075202), on each method's anharmonic curves. All take HSE06's electron–phonon coupling with the bands within 26 meV of the edge, uncorrected for the cell's charge, and a point charge's Sommerfeld factor at HSE06's harmonic mean mass. That analysis is by our own code. There is no spin–orbit coupling, dispersion term, vibrational entropy or narrowing of the gap by vibrations.", "lab_check": {"result": "This kind missed most of the marks that were set before it was compared with measurements. Only its levels passed. The figures are HSE06's, mostly for Si, Ge and GaN, and no gate oxide or silicon nitride was checked.", "levels": "Passed in HSE06 and DD-r²SCAN, and missed in the other two. 55 of 57 were found, and missed by 0.13 eV on average (10% of the gap), and by up to 0.67. DD-r²SCAN's missed by 0.13, HISS's by 0.18 and r²SCAN's by 0.28. Differences within a host missed by 0.14 eV, which is 90% of their mean size, though those over 0.2 eV had the right sign in 93% of pairs. The only three in oxides (Ga₂O₃ and ZnO) were all about 0.4 eV too shallow (34 to 71% of their depth). HSE06's gaps of GaN and AlN are 8% too narrow, and the other hybrids' 5 to 16% too wide. Oxides' gaps may be further off.", "relaxation_energies": "Missed. 20 were too large by 0.17 eV on average (53% of the measured mean), as an offset and not a factor, and the other hybrids' were larger still. In GaN about 0.07 eV of that comes from how the measured ones are defined. Changes within a host were good to 28%, and those over 0.1 eV had the right sign in 96% of pairs. Ten phonon energies were 37% too low, largely as they leave out the ions beyond the cell.", "light": "Missed. All 16 energies were too low, by 0.45 eV on average (17%; DD-r²SCAN's missed by 12% and HISS's by 11%) and by up to 1.3 in ZnO, though changes over 0.2 eV within a host all had the right sign. Ten widths in GaN were within 11% on average, but their order was unreliable.", "cross_sections": "Missed badly. 30 of 44 got a value. The 16 that release under three times their relaxation energy were off by a median factor of 10, and by up to 10⁵. The other 14 were off by a median factor of about 6,000, and by up to 10¹⁰ or more, nearly all too low, as were all 7 at attractive centres.", "barriers": "Missed. The cross-sections' own had a value for only 11, which missed by 0.02 eV on average, or as much as their size. Of the 16 classical barriers on the curves, 8 were under 0.1 eV, and the rest were 0.12 to 2.3 eV. So a high barrier or a small cross-section here doesn't show that the real capture is slow."}, "known_error": "A random sample, of 69 levels of 25 defects, was repeated in HSE06 in a cell about twice as large, at one k-point. In gaps over 2 eV the levels moved by 0.3% of the gap on average, the relaxation energies by 1.5% of their mean and the barriers by 5% of theirs. In narrower gaps those were 1.3%, 7% and 27%, the last mostly in a few cases. Cross-sections typically moved under twofold, but at worst by over 10⁵ (in Ge). By the later, fuller set of those repeats, about one in nine distances between the minima, and one in seven Huang–Rhys factors, moved by 10% or more. Searching 26 crossings in all coordinates changed their barriers by about 20% of their mean, and lowered 5 by over 0.1 eV. In a small cell, VASP's HSE06 repeated 172 sums of the two relaxation energies to 0.3% of their mean in the wider gaps, and to 0.5% in the narrower. In one more it ended in another electronic state, and was 55% higher. A barrier that rests on an extended curve is rough. Searching 61 defects again, with three times the random moves, found a lower state at 7 of their 183 stable charges (4%).", "definitions": "Q is the mass-weighted distance along the straight line from the higher charge's minimum (x = 0) to the lower's (x = 1). A charge's relaxation energy is its energy at the other's structure above its own minimum. Its phonon energy is from the cell's curvature along Q about that minimum, and its Huang–Rhys factor counts the phonons in its relaxation. A barrier on the curves is the least classical energy at which the two states meet, with the carrier at its band's edge. Tunnelling or a crossing off the line can make a real activation energy far lower, and a repulsive centre's field adds to it. Marcus's is (released − λ)²/4λ, for the mean relaxation energy λ, where the two are within twofold. A capture is inverted if it releases more than the final charge's relaxation energy. Light's energies are vertical ones, between the level and that band's edge. They're given where they lie in the gap and both charges keep the carrier on the defect, and don't show that it glows. A width is at half height, for a Gaussian. It takes one vibration along the line for all those in the cell, and so is narrower than they would give wherever soft and stiff ones both take part. A cross-section is for direct capture by many phonons alone, into one final structure, and is the coefficient over √(3kT/m), with the density-of-states mass. It leaves out capture through excited or hydrogen-like states, other vibrations, Auger capture and light, so a real one can be far larger. The carrier is taken to be in its band, though many oxides trap holes by themselves. A host's atom between the sites, with an empty site beside it, has sometimes just swung aside by about 1 Å, with its bonds whole. A small v is a vacancy.", "notes_with_values_in_HSE06_unless_they_name_another_method": ["In this host HSE06 traps a hole with no defect, about 0.11 eV from its band's edge. So a defect binds one only by as much as its level is deeper than that.", "Some of these results are doubtful; see the notes after them."], "band_gap_eV": {"HSE06": 5.72, "DD-r²SCAN": 6.58, "HISS": 6.58, "r²SCAN": 4.59}, "level_above_valence_band_eV": {"HSE06": 2.69, "DD-r²SCAN": 3.02, "HISS": 3.29, "r²SCAN": 1.74}, "distance_between_the_minima_u½Å": {"HSE06": 4.1, "DD-r²SCAN": 4.11, "HISS": 4.08, "r²SCAN": 4.36}, "longest_move_of_an_atom_Å": {"HSE06": 0.42, "DD-r²SCAN": 0.42, "HISS": 0.42, "r²SCAN": 0.45}, "part_of_each_relaxation_energy_from_ions_beyond_the_cell_eV": 0.28, "states": [{"charge": 1, "net_spin_μB": 0, "structure_in_HSE06": "One S lies between the sites, with 1 O at 1.69 Å and 3 Hf at 2.49 to 2.61 Å. One Lu lies on a 7-fold site of Hf, with 6 O at 2.13 to 2.28 Å and 1 S at 3.29 Å. A 3-fold site of O is empty, 1.32 Å from the S and 2.24 Å from the Lu. Those two atoms are 3.29 Å apart.", "relaxation_energy_eV": {"HSE06": 2.32, "DD-r²SCAN": 2.42, "HISS": 2.69, "r²SCAN": 1.89}, "phonon_energy_meV": {"HSE06": 51, "DD-r²SCAN": 52, "HISS": 55, "r²SCAN": 47}, "Huang_Rhys_factor": {"HSE06": 44.0, "DD-r²SCAN": 45.0, "HISS": 47.0, "r²SCAN": 38.0}}, {"charge": 0, "net_spin_μB": 1, "structure_in_HSE06": "One S lies between the sites, with 8 O at 2.35 to 3.00 Å, 3 Hf at 2.44 to 2.76 Å and 1 Lu at 2.89 Å. One Lu lies on a 7-fold site of Hf, with 6 O at 2.13 to 2.30 Å and 1 S at 2.89 Å. A 3-fold site of O is empty, 1.03 Å from the S and 2.20 Å from the Lu. Those two atoms are 2.89 Å apart. Only an atom's twelve nearest neighbours are counted, and others may be as near as the last.", "relaxation_energy_eV": {"HSE06": 2.33, "DD-r²SCAN": 2.43, "HISS": 2.48, "r²SCAN": 2.3}, "phonon_energy_meV": {"HSE06": 28, "DD-r²SCAN": 28, "HISS": 29, "r²SCAN": 25}, "Huang_Rhys_factor": {"HSE06": 77.0, "DD-r²SCAN": 80.0, "HISS": 81.0, "r²SCAN": 83.0}}], "electron_capture": {"reaction": "Lu_Hf–S_O(+1) + e⁻ → Lu_Hf–S_O(0)", "centre": "attractive", "energy_released_eV": {"HSE06": 3.03, "DD-r²SCAN": 3.56, "HISS": 3.29, "r²SCAN": 2.85}, "barrier_rests_on_an_extended_curve_in": "HSE06, DD-r²SCAN, HISS and r²SCAN", "barrier_on_the_curves_eV": {"DD-r²SCAN": "0.2 to 0.4, by where the extension begins", "r²SCAN": 0.07}, "Marcus's_barrier_eV": {"HSE06": 0.05, "DD-r²SCAN": 0.13, "HISS": 0.05, "r²SCAN": 0.07}, "emitted_light_eV": {"HSE06": 0.7, "DD-r²SCAN": 1.12, "HISS": 0.8, "r²SCAN": 0.54}, "its_width_at_0_K_eV": {"DD-r²SCAN": 0.63, "HISS": 0.62}, "absorbed_light_that_frees_the_carrier_eV": {"HSE06": 5.36, "DD-r²SCAN": 5.98, "HISS": 5.97}, "doubts_on_the_cross_section": "An attractive centre often captures much faster through its hydrogen-like states.", "direct_multiphonon_cross_section_at_300_K_cm²": {"HSE06": 1.1e-16, "HISS": 5.4e-17, "r²SCAN": 3.4e-16}, "its_range_among_the_hybrids_in_decades": 0.3, "in_HSE06": {"coupling_eV_per_u½Å": 0.0019, "coupling_taken_at": "Lu_Hf–S_O(0)", "Sommerfeld_factor_at_300_K": 10.0, "coefficient_at_300_K_cm³_per_s": 9.9e-10, "cross_section_cm²": {"150 K": 1.5e-16, "450 K": 1e-16}, "its_activation_energy_near_300_K_eV": 0.0}}, "hole_capture": {"reaction": "Lu_Hf–S_O(0) + h⁺ → Lu_Hf–S_O(+1)", "centre": "neutral", "energy_released_eV": {"HSE06": 2.69, "DD-r²SCAN": 3.02, "HISS": 3.29, "r²SCAN": 1.74}, "barrier_on_the_curves_eV": {"HSE06": 0.03, "DD-r²SCAN": 0.08, "HISS": 0.06, "r²SCAN": 0.01}, "Marcus's_barrier_eV": {"HSE06": 0.01, "DD-r²SCAN": 0.04, "HISS": 0.05, "r²SCAN": 0.02}, "emitted_light_eV": {"HSE06": 0.36, "DD-r²SCAN": 0.6, "HISS": 0.6}, "absorbed_light_that_frees_the_carrier_eV": {"HSE06": 5.02, "DD-r²SCAN": 5.46, "HISS": 5.77, "r²SCAN": 4.04}, "doubts_on_the_cross_section": "With the coupling at Lu_Hf–S_O(0) instead, HSE06 gives 2e-16 cm².", "direct_multiphonon_cross_section_at_300_K_cm²": {"HSE06": 4.3e-15, "DD-r²SCAN": 1.1e-15, "HISS": 1.5e-15, "r²SCAN": 9.2e-15}, "its_range_among_the_hybrids_in_decades": 0.6, "in_HSE06": {"coupling_eV_per_u½Å": 0.012, "coupling_taken_at": "Lu_Hf–S_O(+1)", "Sommerfeld_factor_at_300_K": 1.0, "coefficient_at_300_K_cm³_per_s": 2.8e-08, "cross_section_cm²": {"150 K": 4.8e-15, "450 K": 4e-15}, "its_activation_energy_near_300_K_eV": 0.0}}, "agreement_between_methods": {"the_level_lies": {"in the gap's lower half": "HSE06, DD-r²SCAN and r²SCAN", "in the gap's upper half": "HISS"}, "the_lower_barrier_on_the_curves_is": {"the hole's": "HSE06, HISS and r²SCAN"}, "the_electron's_capture_is": {"inverted": "HSE06, DD-r²SCAN, HISS and r²SCAN"}, "the_hole's_capture_is": {"inverted": "HSE06, DD-r²SCAN and HISS", "not inverted": "r²SCAN"}, "range_of_λ_among_the_hybrids_as_percent_of_its_mean": 11}, "atoms_in_HSE06": {"orbital_that_takes_the_carrier": "By Löwdin's projections at x = 0.5 and one k-point, which can make like atoms differ, it has 46% on S1 (mostly p) and 26% on O1 (mostly p), and 1% on the half of the atoms that is furthest from the defect.", "bonds_and_near_distances_that_change_most_Å_from_+1_to_0": ["S1–O1 1.690 → 2.350", "S1–Lu1 3.285 → 2.894", "Hf4–S1 3.306 → 3.477", "Hf5–S1 3.392 → 3.240", "Hf3–S1 2.612 → 2.759", "Hf3–O1 2.242 → 2.098"], "columns": "atom | place at x = 0, in Å from the defect's middle | move to x = 1, in Å | moments at x = 0 and 1, in μB | Bader charges likewise", "nearest_atoms": ["S1 | 0.12 -0.02 1.49 | -0.06 -0.04 -0.35 | 0.00 0.49 | -0.10 -0.78", "Lu1 | -0.45 -0.35 -1.73 | 0.01 0.01 0.03 | 0.00 0.04 | 2.23 2.22", "O1 | 0.01 1.15 2.70 | -0.21 0.26 0.25 | 0.00 0.26 | -1.25 -1.23", "O2 | 0.75 1.31 -2.32 | 0.01 0.00 -0.01 | 0.00 0.00 | -1.37 -1.37", "O3 | -1.13 -1.81 -3.13 | 0.01 0.00 0.01 | 0.00 0.00 | -1.40 -1.41", "O4 | 1.42 -1.30 -1.24 | 0.02 -0.03 -0.05 | 0.00 0.02 | -1.37 -1.37", "O5 | -1.93 0.93 -0.60 | -0.05 0.01 -0.01 | 0.00 0.01 | -1.42 -1.42", "O6 | -1.51 -1.85 -0.40 | -0.03 -0.04 -0.03 | 0.00 0.04 | -1.41 -1.40", "O7 | -1.60 0.79 -3.34 | 0.01 0.00 0.01 | 0.00 0.00 | -1.41 -1.41", "Hf1 | -1.03 2.11 0.93 | -0.01 -0.01 0.06 | 0.00 0.03 | 2.67 2.67", "Hf2 | 2.34 -0.80 0.54 | -0.02 -0.02 -0.01 | 0.00 0.02 | 2.68 2.68", "O8 | 0.99 -2.36 1.15 | 0.06 -0.08 -0.01 | 0.00 0.03 | -1.34 -1.34", "Hf3 | -1.37 -0.38 3.60 | 0.08 0.09 -0.07 | 0.00 0.00 | 2.74 2.76", "O9 | 0.86 2.90 1.16 | -0.02 0.02 0.01 | 0.00 0.00 | -1.37 -1.37", "Hf4 | 1.73 2.37 3.11 | -0.10 -0.04 0.01 | 0.00 0.01 | 2.76 2.77", "Hf5 | -3.06 -0.70 0.55 | 0.01 0.01 -0.01 | 0.00 0.00 | 2.78 2.78"]}, "curves_in_HSE06": {"columns": "x | Q in u½Å | the cell's energy in eV above its own minimum, of Lu_Hf–S_O(+1) | of Lu_Hf–S_O(0). Brackets mark a point that the curve leaves out, as one charge's electrons are changing their state there or before it, and a dash one that wasn't obtained.", "points": ["-0.54 | -2.22 | 2.664 | –", "-0.43 | -1.75 | 1.450 | –", "-0.30 | -1.25 | 0.633 | (3.518)", "-0.20 | -0.83 | 0.249 | (2.961)", "0.00 | 0.00 | 0.000 | 2.048", "0.25 | 1.02 | 0.243 | 1.121", "0.50 | 2.05 | 0.776 | 0.466", "0.75 | 3.07 | 1.408 | 0.107", "1.00 | 4.10 | 2.039 | 0.000", "1.28 | 5.25 | 2.696 | 0.109", "1.67 | 6.85 | (3.527) | 0.564", "2.08 | 8.52 | (4.499) | 1.449", "2.42 | 9.93 | – | 2.671"]}, "host_crystal": {"primitive_cell_Å": ["5.1136 0.0000 -0.0068", "0.0000 5.1816 0.0000", "-0.8647 0.0000 5.2237"], "supercell_matrix": [[-1, 2, -1], [1, 2, 1], [2, -1, -1]], "nearest_image_Å": 12.4, "means_over_directions_in_r²SCAN": {"optical_permittivity": 4.55, "static_permittivity": 17.6, "mean_longitudinal_optical_phonon_meV": 83}, "masses_of_one_band_and_valley_in_HSE06": {"electron": {"density_of_states": 1.6, "harmonic_mean": 1.3}, "hole": {"density_of_states": 3.1, "harmonic_mean": 2.7}}}, "notes_on_the_results": {"notes_with_values_in_HSE06_unless_they_name_another_method": ["This Lu_Hf–S_O(+1) lies 0.06 eV above the lowest that was found at that charge, and so is metastable. The level between the two charges' lowest states is at 2.75 eV from the valence band's edge.", "In Lu_Hf–S_O(+1), S has left its site.", "At the other charge's structure Lu_Hf–S_O(+1) has a lower electronic state than the one whose values are given: by 0.10 eV in DD-r²SCAN (net spin 0 μB) and 0.08 eV in HISS (net spin 0 μB).", "In Lu_Hf–S_O(0), S has left its site.", "Lu_Hf–S_O(0) is never the lowest charge (a negative U), by at least 0.42 eV: +1 and -1 are equal at 2.33 eV from the valence band's edge."]}, "run_times": ["HSE06 relaxation and search for lower electronic states in our DFT code, 4 runs (144 atoms): 36 to 54 s each on one H100.", "HSE06 in our DFT code: both charges' relaxations, the points of both curves, and the searches for lower electronic states (144 atoms): 275 s on one H100.", "HSE06 relaxation of the perfect supercell, and band edges in the primitive cell, in our DFT code (144 atoms): 19 s on one H200.", "HSE06 electron–phonon couplings with the band edges in our DFT code (144 atoms): 164 s on one H100.", "DD-r²SCAN in our DFT code: both charges' relaxations, the points of both curves, and the searches for lower electronic states (144 atoms): 316 s on one H100.", "DD-r²SCAN relaxation of the perfect supercell, and band edges in the primitive cell, in our DFT code (144 atoms): 17 s on one H200.", "HISS in our DFT code: both charges' relaxations, the points of both curves, and the searches for lower electronic states (144 atoms): 338 s on one H100.", "HISS relaxation of the perfect supercell, and band edges in the primitive cell, in our DFT code (144 atoms): 49 s on one H200.", "r²SCAN in our DFT code: both charges' relaxations, the points of both curves, and the searches for lower electronic states (144 atoms): 1,394 s on 32 vCPUs (Intel Xeon 6975P-C).", "r²SCAN relaxation of the perfect supercell, and band edges in the primitive cell, in our DFT code (144 atoms): 20 s on 32 vCPUs (AMD EPYC)."]}